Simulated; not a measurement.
{"formula": "AgCuF4", "space_group": "P2_1/c", "property": "band gap", "method": {"name": "HSE06, without phonons or spin–orbit coupling", "program": "dft", "known_error": "In our tests on 44 magnetic insulators of 3d metals, HSE06 missed the measured gap, mostly an edge of absorption, by 0.7 eV on average, and was usually too wide."}, "notes": ["Whether the gap is direct is judged in the zone of the magnetic cell, which is twice as large as the crystal's primitive cell and folds its bands.", "HSE06 can hold up moments and open a false gap in a compound of more than divalent copper that is really a metal.", "The remaining notes are on the crystal's structure and ground state.", "r²SCAN can choose the wrong magnetic order, or give one to a crystal that really has none."], "caution": "The crystal's structure or ground state is in some doubt; see the notes after the results.", "values": {"band_gap_eV": 2.16, "gap_type": "indirect", "least_direct_gap_eV": 2.27, "sizes_of_the_largest_moments_within_atomic_spheres_μB": {"Cu": 0.81, "Ag": 0.61, "F": 0.12}}, "structure": {"cell": {"a": 5.592, "b": 5.127, "c": 5.709, "beta": 107.51}, "sites": [["Ag", "2a", 0, 0, 0], ["Cu", "2d", 0.5, 0, 0.5], ["F", "4e", 0.1898, 0.1708, 0.4346], ["F", "4e", 0.3532, 0.6864, 0.7015]], "relaxed_in": "r²SCAN", "starting_structure": "a calculated one, made by putting other elements into a structure from the Materials Project or the Crystallography Open Database and relaxing it with the learned potential PET-OMat"}, "ground_state": {"method": "r²SCAN", "program": "dft", "energy_above_hull_meV_per_atom": 12, "band_gap_eV": 0.24, "magnetic_order": "antiferromagnetic", "kind_of_order_is_decided_in_this_method": false}, "notes_on_the_results": {"notes": ["The remaining notes are on the crystal's structure and ground state.", "The magnetic order is undecided, since a last start reached a state below the one that is given, and no other orders were tried there.", "Relaxed from the opposed order's symmetrised structure and larger moments, the crystal reaches a state with parallel spins that lies 33 meV per Ag or Cu atom below the state that is given."]}, "run_times": {"this_property": ["HSE06 single point with band energies, 4 runs (24 atoms, 24 k-points, spin-polarised): from 2.1 min (bands at 5 k-points) to 4.4 min (bands at 15 k-points) on 16 vCPUs (AMD EPYC), summing to 13 min."]}}